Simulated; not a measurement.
{"defect": "a dangling bond on Si, backed by two Si and one O", "passivant": "SH", "place": "0.5 Å into the Si from interface 4, the lower (001) face of Si under SiO₂", "stack": "HfO₂/SiO₂ on Si(001)", "series": ["one dangling bond's passivants (at H114, a dangling bond on Si, backed by two Si and one O) in a stack of HfO₂/SiO₂ on Si(001), by the passivant", "SH on the dangling bonds in a stack of HfO₂/SiO₂ on Si(001)", "SH, at the dangling bond that H114 leaves in a stack of HfO₂/SiO₂ on Si(001), and in stacks of the same bonding, by the channel's share of Ge"], "model": "The clean cell has 289 atoms and is 10.9 × 10.9 Å in the plane. It repeats 16 Å of Si, 6 Å of amorphous SiO₂, 10 Å of amorphous HfO₂ and 6 Å of amorphous SiO₂, with no vacuum. The cell is a periodic stack of 16 Å of Si(001), at its own r²SCAN lattice in the plane, and 10 Å of amorphous HfO₂, of about 9.5 g/cm³, with 6 Å of amorphous SiO₂ between them on each side. The channel's two faces have 24 Si–O and 4 Si–H bonds, and 2 Si–Si between their own atoms. The film has just enough oxygen to close every shell. The learned potentials NEP89 and PET-MAD melted the film and cooled it over about 160 ps, with restraints that kept the faces' chosen bonds, the layers and a small dipole, and kept it from crystallising. It was chosen from several such quenches for a clean gap and a weak field in the channel, in r²SCAN. r²SCAN made and undid 24 defects in it, to let it settle, and relaxed its atoms and its period. A real interface has many local structures, and this is only one model.", "method": "Plane-wave PAW DFT in our DFT code, with waves that fade out about a cutoff of 510 eV and end at 561, the one k-point (¼, ¼, ¼) and 0.01 eV of Gaussian smearing. The meta-GGA r²SCAN and the screened hybrid HSE06 each relaxed all the atoms, at a fixed lattice. The learned potential PET-MAD, which knows no charge, relaxed 10 starts of the bare defect and 50 with the passivant, and proposed their forms. Rough neutral single points, and then the relaxed states' orbitals, suggested which charges could be stable with the Fermi level between about -1.6 and 2.7 eV on HSE06's scale below. No charge past ±4 was tried, nor past ±2 in a cell that differs from the clean one only by an O atom or an added H. r²SCAN relaxed the likeliest forms, and any that were built by rule, with the charge +1, 0 or −1 when bare and 0 with the passivant. In each charge that the passivated one held, it also relaxed any new form among the lowest two that another learned potential found from those forms and 32 or more distortions. For the passivated defect that search had two rounds, whose starts and forms are counted together, repeats included. The second had more and other distortions, and handed up to twice as many forms to r²SCAN. HSE06 relaxed the lowest of them, and further starts. Each charge's lowest state was then solved again with a free spin and a search for lower electronic states. A charge counts only if it stays at the defect, and its periodic images are removed by this study's own solution of Komsa and Pasquarello's model for layered dielectrics. The single points are only of the charges that HSE06 holds. So small a cell can't show a shallow level. A layer's band edges are calculated apart, in the same functional on a k-mesh, and lined up by the potential at its inner atoms. They are the bulk material's, and lack a thin layer's confinement, though a monolayer's are those of the lone sheet. A crystal's have r²SCAN's shift from spin–orbit coupling, which nothing else has, and a glass's lie in the tails of its bands. No energy has vibrations or temperature.", "known_errors": "Against 10 measured activation energies of H₂'s reaction with dangling bonds and of the H's loss, with zero-point terms, HSE06 was 0.35 eV off on average (16% of their size). That missed our marks, but beat predicting no change between like cases. The others' mean misses were: HISS 0.36 eV (17%), r²SCAN 0.39 eV (18%). At the Si and Ge of a channel, its barriers counted from H₂ in the gas were on average 0.33 eV too low (21%), and its energies to free an H atom 0.48 eV too high (18%). Some of the measured barriers count from H₂ dissolved in the oxide, which could move that first error by 0.1 eV (6%) either way. Those are all in Si, SiGe, SiC or SiO₂, and no other material's, passivant's or step's energy was checked. r²SCAN's anharmonic X–H stretches were on average 2.6% from 12 measured ones, some of them on free surfaces. That failed our check, as it did no better between like cases than predicting no change. Against 10 measured levels of dangling bonds at Si and SiC under SiO₂, HSE06 was 0.58 eV off on average (28% of the gap). That failed our check, as it did no better between like cases than predicting no change. On Si its +1/0 levels were on average 0.31 eV too low (28%), and its 0/−1 levels 0.13 eV too high (12%). On SiC those of a C adatom over a second-layer C, which may not be the measured centre, were 2.01 eV too high (62%). Against 46 measured levels of main-group defects in bulk crystals, placed in the middle of such stacks' channels, HSE06 gave a value for 43, and was 0.13 eV off on average (7% of the gap). That missed our marks, but beat predicting no change between like cases. Against 24 measured levels of transition metals placed likewise, HSE06 was 0.18 eV off on average (13% of the gap). That passed our check. Against 9 measured levels in insulators, which are less surely assigned, HSE06 gave a value for 7, and was 0.54 eV off on average (8% of the insulator's calculated gap), mostly too low. That missed our marks, but beat predicting no change between like cases. Against 36 measured valence offsets at insulators, HSE06 was 0.73 eV off on average (36% of their size), mostly too low. That missed our marks, but beat predicting no change between like cases. HSE06's isotropic hyperfine couplings were a median of 22% from 9 measured ones. That missed our marks, but beat predicting no change between like cases. This stack's HSE06 barrier for holes from Si into amorphous SiO₂, as a mean over its interfaces, is 0.61 eV (14%) under the median of 4 laboratories' measurements. This stack's HSE06 barrier for holes from amorphous HfO₂ into amorphous SiO₂, as a mean over its interfaces, is 0.54 eV (53%) under the median of 2 laboratories' measurements. This stack's HSE06 barrier for electrons from the valence edge of Si into amorphous SiO₂, as a mean over its interfaces, is 0.63 eV (15%) under the median of 2 laboratories' measurements. A 4×4 k-mesh moved r²SCAN's formation energies of seven defects by up to 0.03 eV (about 1%) in a stack on Si that is 12 Å wide, and a Si vacancy's by 0.18 eV (about 5%) in one of 11 Å. The search for forms had one round unless the method says two, and it can miss a lower one, above all in a glass. After one round, a harder search put some charge over 0.1 eV lower in r²SCAN in 18 of 70 random defects, by 0.55 eV on average (19% of those formation energies) and up to 1.3. After two, a third round did so in 8 of 50 others, by 0.47 eV on average (23% of those formation energies) and up to 1.0. A state with fewer than two unpaired electrons had our DFT code's light search for lower electronic states, and its standard one lowered none of 180 such states. In 139 defects, VASP's r²SCAN levels on the same structures differed by 0.02 eV on average (0.8% of the first layer's HSE06 gap). In 73 cases drawn at random, a wider search from another seed found a passivated form over 0.1 eV lower in r²SCAN for 21, by up to 3.44 eV (74% of its binding energy). In 69 cases, VASP's r²SCAN binding energy on the same structures differed by 0.03 eV on average (0.5%).", "notes": ["The stack was built round an H atom at this site, so a larger passivant may have less room than one that was there as the insulator grew.", "In each charge the search preferred forms in which the passivant stays as a cap on that atom. One with other bonds can be lower.", "With the passivant: No other charge was run, as no form had an orbital at the defect that could take one in that range. This cell can't show a shallow level.", "With the passivant: The defect may have further levels in its own layer's wider gap, since a charge whose orbital lies in the bands of Si can't be kept on it here.", "With the passivant: In charge 0 it lies 0.7 Å into the amorphous SiO₂ from interface 4, the lower (001) face of Si under SiO₂."], "conventions": "Edges, levels and orbitals count from each functional's own valence edge of Si, where that layer comes nearest to the bare defect. A built-in field makes that edge vary with depth, which moves any energy that changes the charge. A binding energy is what it takes to remove the passivant, and a reaction energy is negative where passivation gives energy off. A solid element has its r²SCAN structure, a dense k-mesh, and no spin unless it's Cr, Mn, Fe, Co or Ni. An energy at an edge or at mid-gap has the Fermi level there in Si, and each defect in its lowest held charge. Atoms keep their numbers in the clean stack, added ones follow those, and z runs across the layers. Each near atom is at its periodic image nearest the defect, so a bond may cross the cell's edge. An IAO charge is an atom's charge in our DFT code's intrinsic atomic orbitals.", "band_edges_eV": {"HSE06": {"Si": {"valence": 0.0, "conduction": 1.13}, "amorphous HfO₂": {"valence": -3.22, "conduction": 2.34}, "amorphous SiO₂": {"valence": -3.77, "conduction": 3.7}}, "HISS": {"Si": {"valence": 0.0, "conduction": 1.41}, "amorphous HfO₂": {"valence": -3.63, "conduction": 2.73}, "amorphous SiO₂": {"valence": -4.29, "conduction": 4.25}}, "TASK": {"Si": {"valence": 0.0, "conduction": 1.0}, "amorphous HfO₂": {"valence": -2.97, "conduction": 2.35}, "amorphous SiO₂": {"valence": -3.56, "conduction": 4.93}}, "r²SCAN": {"Si": {"valence": 0.0, "conduction": 0.76}, "amorphous HfO₂": {"valence": -2.72, "conduction": 1.73}, "amorphous SiO₂": {"valence": -3.18, "conduction": 3.18}}, "G₀W₀ from HSE06, in the bulk crystal, on HSE06's scale, with no like correction to the defect's levels": {"known_error": "G₀W₀'s edges aren't shown to be better than the hybrids'. It has no vertex terms or vibrations, its gap of Si is 1.41 eV, or 26% over the 1.12 measured at room temperature, and a start from r²SCAN made seven crystals' gaps 6 to 15% narrower.", "Si": {"valence": -0.55, "conduction": 0.86}}}, "binding_energy_eV": {"against a free SH radical": {"with both in charge 0": {"HSE06": 3.43, "HISS": 3.49, "r²SCAN": 3.56}, "at the valence edge": {"HSE06": 3.19, "HISS": 3.13, "r²SCAN": 3.56}, "at mid-gap": {"HSE06": 3.43, "HISS": 3.49, "r²SCAN": 3.56}, "at the conduction edge": {"HSE06": 3.4, "HISS": 3.49, "r²SCAN": 3.56}}}, "reaction_energy_at_mid-gap_eV": {"exchanging atoms with orthorhombic S₈ and H₂ molecules": {"HSE06": -2.08, "HISS": -2.25, "r²SCAN": -2.12}, "from H₂S, giving off 1/2 H₂": {"HSE06": -1.66, "HISS": -1.75, "r²SCAN": -1.84}}, "effect on the gap of Si": {"bare, it has a deep level in the gap; with the passivant, it is neutral across the gap": ["HSE06", "HISS"], "bare, it is neutral across the gap; with the passivant, it is neutral across the gap": ["r²SCAN"]}, "lowest_held_charges_as_the_Fermi_level_rises_through_that_gap": {"bare": {"HSE06": ["+1", "0", "−1"], "HISS": ["+1", "0"], "TASK": ["0", "−1"], "r²SCAN": ["0"]}, "passivated": {"HSE06": ["0"], "HISS": ["0"], "r²SCAN": ["0"]}}, "charge_transition_levels_eV": {"bare": {"+1/0": {"HSE06": 0.24, "HISS": 0.35, "TASK": -0.19, "r²SCAN": -0.03}, "0/−1": {"HSE06": 1.09, "HISS": 1.45, "TASK": 0.81, "r²SCAN": 0.84}}, "passivated": "No deep level was found."}, "agreement_of_the_functionals": {"spread_of_the_binding_energy_at_mid-gap": "0.13 eV, or 4% of HSE06's binding energy", "all_give_the_reaction_with_the_elements_one_sign": true, "all_give_one_effect_on_the_gap": false}, "bare_at_mid-gap_in_HSE06": [{"charge": "0", "net_spin_moment_mu_B": 1, "atoms": [{"atom": "Si4", "bonds_angstrom": {"O110": 1.639, "Si10": 2.335, "Si15": 2.344}, "bond_angles_degrees": [103.5, 103.7, 115.3], "iao_charge": 0.53, "iao_charge_in_the_clean_stack": 0.7}], "largest_move_of_a_host_atom_angstrom": {"within 5 Å": 0.03, "beyond": 0.01}, "hirshfeld_spins": {"Si4": 0.59}, "hyperfine_couplings_MHz": [{"atom": "Si4", "isotope": "Si-29", "isotropic": -445.8, "principal_values": [-576.1, -382.0, -379.4]}, {"atom": "Si15", "isotope": "Si-29", "isotropic": -39.5, "principal_values": [-52.4, -34.1, -32.2]}, {"atom": "Si10", "isotope": "Si-29", "isotropic": -35.4, "principal_values": [-52.0, -27.9, -26.2]}, {"atom": "O110", "isotope": "O-17", "isotropic": -28.4, "principal_values": [-45.4, -20.3, -19.6]}], "localised_orbitals": [{"eV": -0.21, "spin": "up", "filling": 1.0, "share_on_the_near_atoms": 0.72, "largest_shares": {"Si4": 0.39, "Si10": 0.07, "Si15": 0.07}}, {"eV": 1.5, "spin": "down", "filling": 0.0, "share_on_the_near_atoms": 0.47, "largest_shares": {"Si4": 0.22, "Si10": 0.05, "Si15": 0.05}}], "included_correction_for_periodic_images_eV": 0.0}], "passivated_in_HSE06": [{"charge": "0", "net_spin_moment_mu_B": 0, "atoms": [{"atom": "S290", "bonds_angstrom": {"H291": 1.342, "Si4": 2.137}, "bond_angles_degrees": [95.5], "iao_charge": -0.3}, {"atom": "H291", "bonds_angstrom": {"S290": 1.342}, "iao_charge": 0.13}, {"atom": "Si4", "bonds_angstrom": {"O110": 1.622, "S290": 2.137, "Si15": 2.349, "Si10": 2.354}, "bond_angles_degrees": [100.5, 100.6, 106.0, 111.5, 113.0, 122.4], "iao_charge": 0.78, "iao_charge_in_the_clean_stack": 0.7}], "new_bonds_angstrom": {"Si4–S290": 2.14, "S290–H291": 1.34}, "largest_move_of_a_host_atom_angstrom": {"within 5 Å": 0.17, "beyond": 0.05}, "included_correction_for_periodic_images_eV": 0.0, "near_atoms_angstrom": {"S290": [-0.12, -0.07, -0.79], "H291": [1.02, 0.5, -0.38], "Si4": [-0.9, -0.42, 1.17], "O110": [-2.07, -1.5, 0.83], "Si15": [0.65, -1.56, 2.52], "O115": [2.15, 2.37, -0.12], "Si10": [-2.13, 1.2, 2.35], "O152": [0.2, 3.19, -1.65], "Si185": [1.8, 2.85, -1.61], "Si7": [2.23, -2.76, 1.27], "O108": [3.32, -1.6, 0.99], "O199": [2.26, 1.67, -2.62], "O155": [-2.64, -1.72, -2.32], "Si5": [2.55, 2.98, 1.36], "O177": [3.21, -1.86, -1.9], "Si3": [-3.05, -2.74, 1.18], "Si14": [3.5, 1.18, 2.49], "Si8": [4.48, -0.46, 1.05], "O118": [4.76, -0.13, -0.54], "Si20": [-0.65, -2.94, 3.91], "Si19": [-3.44, -0.2, 3.75]}}], "hydrogen's_vibrations_in_r²SCAN": {"charge": "0", "stretches_with_only_that_bond's_atoms_moving_per_cm": [{"bond": "S290–H291", "length_angstrom": 1.344, "with_H": {"harmonic": 2662, "anharmonic_fundamental": 2561}, "with_D": {"harmonic": 1911, "anharmonic_fundamental": 1859}}]}, "higher_forms_with_the_passivant": {"charge 0": {"r²SCAN": [{"eV_higher": 0.08, "net_spin_moment_mu_B": 0, "new_bonds_angstrom": {"Si4–S290": 2.14, "S290–H291": 1.34}}]}}, "run_times": ["r²SCAN relaxation in our DFT code, 8 runs (288 to 289 atoms): 156 to 419 s each on 16 vCPUs (AMD EPYC).", "search of the defect's forms with the learned potential PET-MAD, 3 runs (288 to 290 atoms): 217 to 535 s each on 16 vCPUs (AMD EPYC).", "r²SCAN single point with a search for lower states in our DFT code, 4 runs (288 to 289 atoms): 178 to 236 s each on 32 vCPUs (AMD EPYC).", "r²SCAN rough single points on the proposed forms in our DFT code, 5 runs (288 to 290 atoms): 62 to 376 s each on 16 vCPUs (AMD EPYC, Intel Xeon, Intel Xeon 6975P-C).", "HSE06 relaxation in our DFT code (289 atoms): 481 s on 32 vCPUs (AMD EPYC).", "HSE06 single point with a search for lower states in our DFT code, 3 runs (288 to 290 atoms): 65 to 76 s each on one H100.", "HSE06 relaxation in our DFT code, 2 runs (288 atoms): 23 s each on one H200.", "HSE06 relaxation in our DFT code, 2 runs (288 to 290 atoms): 28 to 43 s each on one H100.", "HSE06 single point with a search for lower states in our DFT code, 2 runs (288 atoms): 70 s each on one H200.", "HISS single point with a search for lower states in our DFT code, 4 runs (288 to 289 atoms): 90 to 111 s each on one H200.", "TASK single point with a search for lower states in our DFT code, 4 runs (288 to 289 atoms): 183 to 395 s each on 32 vCPUs (AMD EPYC).", "r²SCAN relaxation in our DFT code, 7 runs (290 atoms): 15 to 31 s each on one H100.", "relaxations with a learned potential, and not DFT, 2 runs (290 atoms): 7 to 9 s each on one shared H100.", "r²SCAN single point with a search for lower states in our DFT code (290 atoms): 21 s on one H100.", "HISS single point with a search for lower states in our DFT code (290 atoms): 102 s on one H100.", "r²SCAN displacements of hydrogen in our DFT code (290 atoms): 946 s on 16 vCPUs (Intel Xeon)."]}